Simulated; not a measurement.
{"formula": "MgAu4Zn2Sn", "space_group": "R-3m", "property": "Mössbauer parameters", "of": {"nucleus": "119Sn"}, "method": {"name": "r²SCAN", "program": "dft", "known_error": "In our tests its isomer shifts missed 27 measured ones by 0.12 mm/s on average, and its splittings were typically a quarter off, and too large for tin(II)."}, "notes": ["The parameters are for atoms at rest. Velocities are for the γ ray of 23.87 keV. The splitting has the sign of eQVzz, for the excited level's tabulated quadrupole moment Q of −132 mb (Stone, IAEA, INDC(NDS)-0833, 2021).", "The isomer shift is against CaSnO₃ or SnO₂, from the density at the nucleus by a straight line that is fitted to the measured shifts of 27 sites. How well it ranks similar crystals hasn't been tested.", "Spin–orbit coupling is left out, which can move the gradients at and beside Au and Sn. In our tests it moved some heavy elements' by next to nothing, and Bi's in Bi₂Se₃ by over half."], "values": {"sites": {"Sn": {"isomer_shift_mm_per_s": 2.38, "quadrupole_splitting_mm_per_s": -0.62, "Vzz_1e21_V_per_m2": 7.51, "asymmetry": 0, "Vzz_axis": "along c (towards a neighbouring Au)"}}}, "structure": {"cell": {"a": 4.467, "c": 25.126}, "sites": [["Mg", "3a", 0, 0, 0], ["Au", "6c", 0, 0, 0.1113], ["Au", "6c", 0, 0, 0.3797], ["Zn", "6c", 0, 0, 0.267], ["Sn", "3b", 0, 0, 0.5]], "relaxed_in": "r²SCAN", "starting_structure": "a calculated one from the Alexandria database"}, "ground_state": {"method": "r²SCAN", "program": "dft", "energy_above_hull_meV_per_atom": 84, "magnetic_order": "none"}, "notes_on_the_results": {"notes": ["By Löwdin's projections, Sn's valence shell holds 1.78 s and 3.07 p electrons, of which the p orbital along the axis of Vzz holds 0.98 electrons, and the two across it 1.05 each on average. These counts move charge from anions to cations, so they compare only between sites with like neighbours, and to about 0.03 electron. In our tests an imbalance of under 0.2 electron followed the gradient poorly. In a few test crystals an s electron was worth about +3.6 mm/s of shift, and a p electron −0.4."]}, "run_times": {"this_property": ["r²SCAN single point with electric field gradients (8 atoms, 2,916 k-points): 19 s on 16 vCPUs (AMD EPYC).", "r²SCAN single point with electric field gradients (8 atoms, 1,372 k-points): 26 s on 4 vCPUs (AMD EPYC).", "r²SCAN single point (8 atoms, 722 k-points): 29 s on 4 vCPUs (AMD EPYC).", "Together these used 8.7 vCPU-minutes."]}}